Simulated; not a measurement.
{"formula": "Sr2Ir(OH)8", "space_group": "P2_1/c", "property": "surface energy and band edges", "of": {"face": "(1 0 0)", "termination": "H (out of OH), with O at 0.43 Å, H at 1.25 Å, O (out of OH) at 1.60 Å and Sr at 1.99 Å beneath it as cut"}, "method": {"name": "r²SCAN on a slab, with HSE06 for the band edges that are marked so", "program": "dft", "known_error": "Magnets with a gap are untested, and on ten faces of other crystals ionisation energies were on average 0.8 eV too low in r²SCAN and 0.4 eV off in HSE06, and up to 1.7 and 1.1 too low."}, "notes": ["The slab was started in the crystal's magnetic order, and no other was tried at the face.", "The moments are sizes, for each element's outermost atoms, however deep those lie. Each is within a sphere whose radius is about 0.4 of its atom's shortest bond, so a change in that bond at the face changes the value by that alone.", "The cut isn't flat, but goes round some atoms.", "The cut breaks 6.1 Sr–O (2.67 Å) bonds per nm², besides 12.2 H···O (1.62 to 1.98 Å) hydrogen bonds, for the two new faces together.", "The slab's atoms weren't shaken in DFT, so any distortion that orders the orbitals at the face may have been missed. In our tests with a U on six faces whose ions have a choice of orbitals, shaking lowered two surface energies, by 12 and 23%.", "The slab is bare and stoichiometric. A learned potential (PET-OMat) chose its cut and starting positions, from which r²SCAN relaxed it, with its middle held. A reconstruction may have been missed.", "The values leave out spin–orbit coupling.", "The remaining notes are on the crystal's structure and ground state.", "The magnetic orders were compared without spin–orbit coupling, which is strong on Ir, and can change which is lowest.", "r²SCAN can choose the wrong magnetic order, or give one to a crystal that really has none."], "caution": "Some of these results are doubtful; see the notes after them.", "structure": {"cell": {"a": 5.966, "b": 11.012, "c": 5.955, "beta": 112.73}, "sites": [["Sr", "4e", 0.2768, 0.1263, 0.6065], ["Ir", "2a", 0, 0, 0], ["O", "4e", 0.0224, 0.1695, 0.8758], ["O", "4e", 0.1144, 0.5629, 0.2495], ["O", "4e", 0.3485, 0.0272, 0.2324], ["O", "4e", 0.4388, 0.7299, 0.4715], ["H", "4e", 0.1393, 0.695, 0.734], ["H", "4e", 0.2395, 0.6259, 0.3346], ["H", "4e", 0.3611, 0.7406, 0.0761], ["H", "4e", 0.411, 0.0912, 0.1607]], "relaxed_in": "r²SCAN", "starting_structure": "a measured one from the Crystallography Open Database", "slab": {"atoms": 114, "thickness_A": 16.5, "surface_cell": {"a": 5.96, "b": 11.01, "gamma": 90.0}}}, "values": {"surface_energy_J_per_m2": 0.36, "ionisation_energy_eV": 4.5, "electron_affinity_eV": 3.75, "ionisation_energy_hse06_eV": 5.49, "electron_affinity_hse06_eV": 3.35, "gap_at_face_eV": 0.75, "tensile_surface_stress_averaged_over_directions_N_per_m": 0.1, "outer_atoms_move_out_from_slab_middle_A": {"H": 0.25}, "moment_within_spheres_of_topmost_atoms_μB": {"Ir": 0.49}, "their_moment_within_spheres_in_the_crystal_μB": {"Ir": 0.5}}, "ground_state": {"method": "r²SCAN", "program": "dft", "energy_above_hull_meV_per_atom": 0, "magnetic_order": "ferromagnetic", "kind_of_order_is_decided_in_this_method": false}, "notes_on_the_results": {"notes": ["Relaxing moves H atoms by up to 1.3 Å, so the values are of a face that has rearranged, and may no longer end as it was cut.", "The remaining notes are on the crystal's structure and ground state.", "The magnetic order is undecided, since the lowest states are too close to rank with confidence.", "The gap depends on the order: in r²SCAN and on the same k-points, another state, with opposed spins and no net moment, has a gap that is 0.06 eV wider.", "Without a U, the gap in r²SCAN of a compound with moments on an open d shell can be several times too narrow."]}, "run_times": {"this_property": ["The learned potential PET-OMat, first guess at the structure, which DFT may not use (38 atoms): 11 s on 4 vCPUs (AMD EPYC).", "The learned potential PET-OMat, screening and relaxations of candidate slabs, 4 runs: from 3.5 min (at most 96 atoms, 1 face) to 25 min (at most 200 atoms, 12 faces) on 16 vCPUs (AMD EPYC), summing to 39 min.", "r²SCAN relaxation in a fixed cell, 5 runs (spin-polarised, cell with vacuum): from 48 s (38 atoms, 16 k-points, 6 steps) to 2.9 min (76 atoms, 16 k-points, 7 steps) on 16 vCPUs, summing to 8.2 min.", "r²SCAN single point, 10 runs (spin-polarised): from 10 s (38 atoms, 9 k-points, cell with vacuum) to 79 s (114 atoms, 15 k-points, cell with vacuum) on 16 vCPUs, summing to 7.5 min.", "r²SCAN single point with band energies, 4 runs (spin-polarised): from 12 s (38 atoms, 20 k-points, bands at 1 k-point) to 1.7 min (76 atoms, 25 k-points, bands at 38 k-points, cell with vacuum) on 16 vCPUs, summing to 3.5 min.", "HSE06 single point with band energies (38 atoms, 20 k-points, bands at 3 k-points, spin-polarised): 1.7 min on 16 vCPUs (Intel Xeon).", "HSE06 single point, 2 runs (spin-polarised, cell with vacuum): 1.8 min (38 atoms, 9 k-points) and 2.6 min (76 atoms, 6 k-points) on 16 vCPUs.", "Together these used 17 vCPU-hours.", "These runs were for 3 cuts of its faces together."]}}